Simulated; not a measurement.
{"formula": "TiRu6Si5", "space_group": "Cmmm", "property": "optical response and colour of a metal", "method": {"name": "r²SCAN", "program": "dft", "known_error": "In our tests on 21 metals, its reflectance near 633 nm missed the measured one by 4 percentage points in the median, but by 19 to 28 in copper, TiN and AuAl₂, and in an earlier test by 38 in VN."}, "notes": ["The spectrum is that of independent particles, without local fields or spin–orbit coupling. The free electrons' damping isn't calculated, but taken as 0.1 eV. The transitions between bands are smeared by 0.1 eV, and their lifetimes, which would smooth peaks and dips, are left out.", "A reflectance is a flat surface's at normal incidence, and the colour is that of its mirror reflection in daylight. They and ε are means over polarisations. The film is free-standing and has that mean ε, and the sunlight is AM1.5G. The sphere is far smaller than the wavelength, and a value for a range is a mean over photon energy.", "The lowest plasmon is taken as the first energy at which ε₁ rises through zero with an ε₂ under 2, or under 5 if that zero is sharp. The strongest peak of energy loss can lie far higher. Over 8 eV ε₁ often grazes zero, so the plasmon can be many eV wide, and another zero could have counted. Its energy hasn't been tested against measurement."], "structure": {"cell": {"a": 4.144, "b": 12.467, "c": 5.866}, "sites": [["Ti", "2a", 0, 0, 0], ["Ru", "4l", 0, 0.5, 0.2585], ["Ru", "8n", 0, 0.1696, 0.2535], ["Si", "2d", 0, 0, 0.5], ["Si", "4i", 0, 0.3359, 0], ["Si", "4j", 0, 0.3331, 0.5]], "relaxed_in": "r²SCAN", "starting_structure": "a calculated one from the Alexandria database"}, "values": {"unscreened_plasma_energy_of_free_electrons_eV": 2.63, "least_unscreened_plasma_energy_over_polarisations_eV": 2.05, "polarisation_of_plasmon_and_onset": "along a", "lowest_plasmon_eV": 23.97, "interband_onset_eV": null, "reflectance_percent": {"450 nm": 49, "550 nm": 44, "633 nm": 43, "650 nm": 43}, "permittivity_at_633_nm": {"ε1": 15, "ε2": 13}, "interband_ε2": {"0.5 eV": 34, "0.75 eV": 17, "1 eV": 17, "1.25 eV": 16, "1.5 eV": 14, "2 eV": 13, "3 eV": 24, "5 eV": 10}, "colour_CIELAB": {"L*": 73, "a*": 0, "b*": -5, "C*": 5}, "sunlight_absorbed_by_an_opaque_piece_percent": 53, "daylight_through_a_10_nm_film_percent": 26, "width_of_hyperbolic_range_eV": 0.0, "absorption_of_a_small_sphere_in_water_um2_per_um3": {"400 to 700 nm": 6.3, "700 to 1350 nm": 4.3}, "mean_interband_ε2_from_800_to_2500_nm": 18}, "ground_state": {"method": "r²SCAN", "program": "dft", "energy_above_hull_meV_per_atom": 19, "magnetic_order": "none"}, "notes_on_the_results": {"notes": ["The free electrons' plasma energy is 2.63 eV (3.0 along a, 2.7 along b and 2.0 along c). The plasmon is given for light polarised along a, where the crystal conducts best. That polarisation's ε₁ first rises through zero at 0.79 eV, but with an ε₂ of 15 that is too damped to count as a plasmon. The lowest zero that is sharp, or has little loss, is the plasmon at 23.97 eV.", "Up to 8 eV, the mean ε₂ of the transitions between bands has local peaks of 24 at 3.1 eV and 12 at 7.2 eV. For light polarised along a, the ε₂ of the transitions between bands is already over 1 at 0.3 eV, the lowest energy that is looked at, so no onset is given. A clear window, in which it stays under 1 just above the plasmon, is looked for only where the plasmon lies under 5 eV.", "At 633 nm, depending on the polarisation, it reflects 42% along a, 46% along b and 41% along c, a contrast of 5 points.", "Between 0.5 and 5 eV, a small sphere of it in water absorbs with its most prominent peak at 0.75 eV, where its cross-section for each volume is 4.0 μm² per μm³ and ε is −2.7 + 15i for the polarisation that absorbs most. By 5 eV that cross-section has risen further, to 50. The sphere's plasmon needs ε₁ near −3.5 and a small ε₂.", "From 0.3 eV, the lowest energy that is looked at, to 0.78 eV, ε₁ is negative for one polarisation and positive for another, and that is the widest of several such stretches. But to count as hyperbolic it has to be larger in size than ε₂ in both, and no such range is 0.05 eV wide. Within that stretch it comes nearest at 0.48 eV, where ε is −44 + 44i along a, −34 + 37i along b and 18 + 45i along c."]}, "run_times": {"this_property": ["r²SCAN single point with independent-particle optics (12 atoms, 384 k-points, 149 bands, k·p interpolation between the k-points): 1.8 min on 4 vCPUs (AMD EPYC)."]}}